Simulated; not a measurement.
{"formula": "Bi2FeTiO6", "space_group": "Pm", "property": "relaxed structure and formation energy", "method": {"name": "r²SCAN+U (U = 2.5 eV on Fe and 1.4 eV on Ti)", "program": "dft", "known_error": "On oxides and halides with a U in our tests, it missed measured formation enthalpies by 0.03 eV per atom and volumes by 1% on average. Its competing phases and elements may have used any of our builds. Put on one zero, their energies agreed within 0.13 meV per atom in nine of ten, but about one magnetic run in fifty ended in another state."}, "notes": ["A learned potential took the relaxation's first steps, and DFT finished it. No distortion of lower symmetry was looked for, except any that an order of spins or orbitals brings, so the crystal may be unstable against one.", "The values with spin–orbit coupling rest on a further run, with no atom moved and the spins started along c. All the others leave it out. In our tests on four compounds of Pb, formation energies lay 0.12 eV per atom below measured enthalpies on average without the coupling, and 0.03 below with it.", "The hull is built from a list of measured and predicted phases of these elements, in the same method. Most of those were relaxed by a learned potential and then loosely by DFT, which in a few left the potential's cell as it was.", "The energies of the metals with a U, and of O₂, F₂ and Cl₂, each have a shift that is fitted to measured formation enthalpies.", "A label such as Bi1 counts that element's sites, in the structure's order.", "The formation energy is relative to rhombohedral Bi, Fe's fitted energy, Ti's fitted energy and O₂'s fitted energy.", "Its gap is called direct or indirect in the zone of the magnetic cell, which is twice as large as the crystal's primitive cell and folds its bands.", "In our tests on oxides, the gap in r²SCAN with a U missed measured ones by 0.5 eV on average, and was about as often too wide as too narrow.", "With spin–orbit coupling a gap in r²SCAN+U is usually too narrow, so it needn't be nearer the real one than the gap without.", "r²SCAN+U can choose the wrong magnetic order, or give one to a crystal that really has none."], "caution": "Some of these results are doubtful; see the notes after them.", "values": {"formation_energy_eV_per_atom": -1.964, "energy_above_hull_meV_per_atom": 46, "band_gap_eV": 0.94, "gap_is_direct": false, "least_direct_gap_eV": 0.96, "density_g_per_cm3": 7.3, "volume_Å3_per_atom": 14.05, "magnetic_order": "antiferromagnetic", "kind_of_order_is_decided_in_this_method": true, "net_moment_μB_per_formula_unit": 0.0, "formation_energy_with_spin_orbit_eV_per_atom": -1.874, "band_gap_with_spin_orbit_eV": 0.73, "dimensions_of_bonding": 3, "is_polar": true, "nearest_neighbours_Å": {"Ti–O": 1.76, "Fe–O": 1.9, "Bi–O": 2.17}, "neighbours": {"Bi1": "7 O (3 at 2.17 to 2.21, 2 at 2.59 and 2 at 2.91 Å) [1 more O at 3.43 Å]", "Bi2": "7 O (4 at 2.21 to 2.33 and 3 at 2.76 to 2.88 Å) [1 more O at 3.11 Å]", "Fe": "5 O (1 at 1.90, 2 at 2.08 and 2 at 2.18 Å) [FeO₅ square pyramid]", "Ti": "5 O (1 at 1.76, 2 at 1.93 and 2 at 1.98 Å) [TiO₅ square pyramid]", "O1": "1 Fe at 1.90 Å and 3 Bi (1 at 2.17 and 2 at 2.88 Å)", "O2": "1 Ti at 1.76 Å and 3 Bi (1 at 2.76 and 2 at 2.91 Å)", "O3": "1 Ti at 1.98 Å, 1 Fe at 2.18 Å and 2 Bi at 2.21 and 2.33 Å", "O4": "1 Ti at 1.93 Å, 1 Fe at 2.08 Å and 2 Bi at 2.21 and 2.59 Å"}, "shortest_distances_of_other_pairs_Å": {"Bi–Ti": 3.2, "Bi–Fe": 3.3, "Bi–Bi": 3.66, "Fe–Ti": 3.75}, "lowest_mixture_of_other_formulas": [{"formula": "Bi4Ti3O12", "space_group": "Aea2", "share_of_atoms": 0.614, "formation_energy_eV_per_atom": -2.321, "structure_is_from": "the Materials Project"}, {"formula": "Fe2O3", "space_group": "R-3c", "share_of_atoms": 0.25, "formation_energy_eV_per_atom": -1.703, "structure_is_from": "the Materials Project"}, {"formula": "Bi12TiO20", "space_group": "I23", "share_of_atoms": 0.103, "formation_energy_eV_per_atom": -1.561, "structure_is_from": "the Materials Project"}, {"formula": "Bi", "share_of_atoms": 0.033}], "energy_above_that_mixture_meV_per_atom": 46}, "structure": {"cell": {"a": 4.851, "b": 5.385, "c": 5.381, "beta": 91.06}, "sites": [["Bi", "1a", 0, 0, 0], ["Bi", "1b", 0.0307, 0.5, 0.5406], ["Fe", "1a", 0.4573, 0, 0.5546], ["Ti", "1b", 0.4256, 0.5, 0.0709], ["O", "1a", 0.8438, 0, 0.62], ["O", "1b", 0.7889, 0.5, 0.0712], ["O", "2c", 0.2868, 0.2596, 0.821], ["O", "2c", 0.2952, 0.2621, 0.3093]], "relaxed_in": "r²SCAN+U (U = 2.5 eV on Fe and 1.4 eV on Ti)", "before_relaxation": {"source": "a calculated one from the Alexandria database", "space_group": "Pm", "cell": {"a": 4.989, "b": 5.423, "c": 5.434, "beta": 92.74}, "sites": [["Bi", "1a", 0, 0, 0], ["Bi", "1b", 0.0215, 0.5, 0.5328], ["Fe", "1a", 0.4444, 0, 0.5626], ["Ti", "1b", 0.4155, 0.5, 0.0766], ["O", "1a", 0.8323, 0, 0.6165], ["O", "1b", 0.7723, 0.5, 0.0943], ["O", "2c", 0.2807, 0.2597, 0.8247], ["O", "2c", 0.2835, 0.2616, 0.3102]]}}, "notes_on_the_results": {"notes": ["Through its 7 O, Bi1 shares edges with 4 Bi, 2 Fe and 2 Ti, and corners with 2 Bi, 1 Fe and 2 Ti. Through its 7 O, Bi2 shares edges with 4 Bi, 2 Fe and 2 Ti, and corners with 2 Bi, 2 Fe and 1 Ti. Through its 5 O, Fe shares edges with 4 Bi, and corners with 3 Bi and 4 Ti. Through its 5 O, Ti shares edges with 4 Bi, and corners with 3 Bi and 4 Fe.", "Another structure of this formula, one from the Materials Project in space group P1, lies 7 meV per atom below the crystal. That structure has a formation energy of −1.971 eV per atom and 12.9 Å³ per atom, and is listed with 10 atoms in its primitive cell. On its own mesh of k-points, that structure's gap is 1.9 eV in r²SCAN+U (a full calculation may find another magnetic order, and a gap that differs by about 1 eV).", "Occupations of the d shells' natural orbitals, out of 1 for each spin, with U = 2.5 eV on Fe and 1.4 eV on Ti: Fe, majority 1.00, 0.99 × 4 and minority 0.98, 0.11, 0.08, 0.06 × 2; Ti, 0.28, 0.27, 0.23, 0.21, 0.12 in both spins.", "The electrons with a U may settle in several states, and this is the lowest that a search found in this cell.", "Spin–orbit coupling changes the gap by at most a third, and on average narrows the direct gaps by under a third of the least one, so the bands are taken not to be inverted by it."]}, "run_times": {"relaxation_and_ground_state": ["The learned potential PET-OMat, first guess at the structure, which DFT may not use (10 atoms): 12 s on 4 vCPUs (AMD EPYC).", "r²SCAN+U single point, 13 runs: from 10 s (10 atoms, 90 k-points, light settings) to 43 s (20 atoms, 45 k-points, spin-polarised, light settings) on 4 vCPUs (AMD EPYC), summing to 4.7 min.", "r²SCAN+U single point, 8 runs (spin-polarised): from 11 s (20 atoms, 48 k-points, light settings) to 33 s (20 atoms, 144 k-points) on 16 vCPUs (AMD EPYC), summing to 2.4 min.", "r²SCAN+U search for the lowest filling of the orbitals, 2 runs (spin-polarised, light settings): 13 s (20 atoms, 2×2×2 k-mesh) and 52 s (10 atoms, 3×3×3 k-mesh) on 4 vCPUs (AMD EPYC).", "r²SCAN+U relaxation (10 atoms, 128 k-points, spin-polarised, 8 steps): 33 s on 16 vCPUs (AMD EPYC).", "r²SCAN+U single point with band energies, 3 runs (20 atoms, spin-polarised): from 17 s (48 k-points, bands at 11 k-points) to 91 s (144 k-points, bands at 147 k-points) on 16 vCPUs (AMD EPYC), summing to 2.4 min.", "r²SCAN+U+SOC single point with band energies, 2 runs (20 atoms, 48 k-points): 36 s (bands at 11 k-points) and 41 s (with a search for the band edges over many further k-points) on 16 vCPUs (AMD EPYC).", "Together these used 2.1 vCPU-hours."]}}